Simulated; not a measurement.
{"formula": "Co2Sn3S3", "space_group": "R-3", "property": "relaxed structure and formation energy", "method": {"name": "r²SCAN", "program": "dft", "known_error": "On compounds other than oxides and halides in our tests, it missed measured formation enthalpies by 0.06 eV per atom and volumes by 1.6% on average. Its competing phases and elements may have used any of our builds. Put on one zero, their energies agreed within 0.13 meV per atom in nine of ten, but about one magnetic run in fifty ended in another state."}, "notes": ["A learned potential took the relaxation's first steps, and DFT finished it. No distortion of lower symmetry was looked for, except any that an order of spins or orbitals brings, so the crystal may be unstable against one.", "The values with spin–orbit coupling rest on a further run, with no atom moved. All the others leave it out.", "The hull is built from a list of measured and predicted phases of these elements, in the same method. Most of those were relaxed by a learned potential and then loosely by DFT, which in a few left the potential's cell as it was.", "In our tests the cohesive energies of 22 transition metals missed by 0.4 eV per atom on average, and a compound carries its elements' errors in proportion.", "A label such as Co1 counts that element's sites, in the structure's order.", "Our list of phases has no other structure of this formula, so none was compared."], "values": {"formation_energy_eV_per_atom": -0.401, "energy_above_hull_meV_per_atom": 0, "cohesive_energy_eV_per_atom": 3.91, "band_gap_eV": 0.73, "gap_is_direct": false, "least_direct_gap_eV": 0.76, "density_g_per_cm3": 6.29, "volume_Å3_per_atom": 18.83, "magnetic_order": "none", "formation_energy_with_spin_orbit_eV_per_atom": -0.399, "band_gap_with_spin_orbit_eV": 0.73, "least_direct_gap_with_spin_orbit_eV": 0.76, "dimensions_of_bonding": 3, "is_polar": false, "nearest_neighbours_Å": {"Co–S": 2.25, "Co–Sn": 2.47}, "neighbours": {"Co1": "3 S at 2.28 Å and 3 Sn at 2.49 Å", "Co2": "3 S (1 at 2.25, 1 at 2.29 and 1 at 2.31 Å) and 3 Sn (1 at 2.47, 1 at 2.50 and 1 at 2.52 Å)", "Sn1": "2 Co at 2.49 and 2.50 Å and 2 S at 2.58 and 2.77 Å [2 more S at 3.23 to 3.24 Å]", "Sn2": "2 Co at 2.47 and 2.52 Å and 2 S at 2.57 and 2.76 Å [2 more S at 3.24 Å]", "S1": "2 Co at 2.28 and 2.29 Å (124° apart) and 2 Sn at 2.57 and 2.76 Å", "S2": "2 Co at 2.25 and 2.31 Å (124° apart) and 2 Sn at 2.58 and 2.77 Å"}, "shortest_distances_of_other_pairs_Å": {"Sn–Sn": 3.28}, "lowest_mixture_of_other_formulas": [{"formula": "CoSnS", "space_group": "P2_1/c", "share_of_atoms": 0.75, "formation_energy_eV_per_atom": -0.353, "structure_is_by_analogy": true}, {"formula": "SnS", "space_group": "Pnma", "share_of_atoms": 0.25, "formation_energy_eV_per_atom": -0.488, "structure_is_from": "the Materials Project"}], "energy_above_that_mixture_meV_per_atom": -15}, "structure": {"cell": {"a": 11.955, "c": 14.602}, "sites": [["Co", "6c", 0, 0, 0.2379], ["Co", "18f", -0.0003, 0.4944, 0.2372], ["Sn", "18f", 0.0106, 0.1714, 0.3399], ["Sn", "18f", 0.0617, 0.6058, 0.6059], ["S", "18f", 0.0114, 0.1744, 0.834], ["S", "18f", 0.0545, 0.6053, 0.1044]], "relaxed_in": "r²SCAN", "before_relaxation": {"source": "a calculated one from the Alexandria database", "space_group": "R-3", "cell": {"a": 12.024, "c": 14.687}, "sites": [["Co", "6c", 0, 0, 0.236], ["Co", "18f", 0.0004, 0.4942, 0.2366], ["Sn", "18f", 0.0109, 0.1715, 0.3394], ["Sn", "18f", 0.061, 0.6055, 0.6057], ["S", "18f", 0.0096, 0.1732, 0.8342], ["S", "18f", 0.0551, 0.6066, 0.1052]]}}, "notes_on_the_results": {"notes": ["Through its 3 S, each Co shares corners with 3 Co (Co–S–Co 124°). That count leaves out Sn.", "The formation energy is relative to ferromagnetic fcc Co (lower in r²SCAN than its usual form), grey Sn and orthorhombic S₈.", "The relaxed crystal is itself among the listed phases, one from Alexandria.", "No moments survive from a start with parallel spins.", "The band gap is indirect, from Γ to a point near k = (0.17, 0.03, 0.05). At their nearest, the two edges' k-points lie 0.11 Å⁻¹ apart. The least direct gap lies at Γ. Here k is in the reciprocal axes of the conventional cell.", "At its size, the gap in r²SCAN is typically 20 to 40% too narrow, by our tests, and can be under half the real one."]}, "run_times": {"relaxation_and_ground_state": ["The learned potential PET-OMat, first guess at the structure, which DFT may not use (32 atoms): 14 s on 4 vCPUs (AMD EPYC).", "r²SCAN single point, 4 runs (32 atoms): from 25 s (3×3×3 k-mesh, spin-polarised) to 50 s (128 k-points) on 4 vCPUs, summing to 2.5 min.", "r²SCAN relaxation (32 atoms, 32 k-points, 6 steps): 64 s on 4 vCPUs (Intel Xeon Platinum 8488C).", "r²SCAN single point with band energies, 3 runs (32 atoms, 54 k-points): from 17 s (bands at 41 k-points) to 31 s (bands at 56 k-points) on 16 vCPUs, summing to 69 s.", "r²SCAN single point with band energies (32 atoms, 54 k-points, bands at 19 k-points): 38 s on 4 vCPUs (Intel Xeon Platinum 8488C).", "r²SCAN+SOC single point with band energies (32 atoms, 3×3×3 k-mesh, bands at 10 k-points): 78 s on 4 vCPUs (AMD EPYC 9R45).", "Together these used 42 vCPU-minutes."]}}